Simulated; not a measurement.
{"formula": "SrCuAs2", "space_group": "I4/mmm", "property": "relaxed structure and formation energy", "method": {"name": "r²SCAN", "program": "dft", "known_error": "On compounds other than oxides and halides in our tests, it missed measured formation enthalpies by 0.06 eV per atom and volumes by 1.6% on average. Its competing phases and elements may have used any of our builds. Put on one zero, their energies agreed within 0.13 meV per atom in nine of ten, but about one magnetic run in fifty ended in another state."}, "notes": ["A learned potential took the relaxation's first steps, and DFT finished it. No distortion of lower symmetry was looked for, except any that an order of spins or orbitals brings, so the crystal may be unstable against one.", "The hull is built from a list of measured and predicted phases of these elements, in the same method. Most of those were relaxed by a learned potential and then loosely by DFT, which in a few left the potential's cell as it was.", "In our tests the cohesive energies of 22 transition metals missed by 0.4 eV per atom on average, and a compound carries its elements' errors in proportion.", "The states at the Fermi level are averaged over about 0.1 eV.", "A label such as As1 counts that element's sites, in the structure's order.", "The formation energy is relative to fcc Sr (ferromagnetic in r²SCAN, unlike the real metal; the moments lower that metal by about 8 meV per Sr atom), fcc Cu and black As (not its usual form)."], "values": {"formation_energy_eV_per_atom": -0.666, "energy_above_hull_meV_per_atom": 67, "cohesive_energy_eV_per_atom": 3.52, "band_gap_eV": 0.0, "states_at_fermi_level_per_eV_per_atom": 0.51, "unenhanced_sommerfeld_coefficient_mJ_per_K2_per_mol_of_atoms": 1.21, "density_g_per_cm3": 5.77, "volume_Å3_per_atom": 21.65, "magnetic_order": "none", "dimensions_of_bonding": 3, "is_polar": false, "nearest_neighbours_Å": {"Cu–As": 2.45, "As–As": 2.78, "Sr–As": 3.16}, "neighbours": {"Sr": "8 As (4 at 3.16 and 4 at 3.29 Å)", "Cu": "4 As at 2.45 Å and 4 Cu at 2.78 Å [CuAs₄ tetrahedron]", "As1": "4 As at 2.78 Å and 4 Sr at 3.29 Å", "As2": "4 Cu at 2.45 Å and 4 Sr at 3.16 Å"}, "shortest_distances_of_other_pairs_Å": {"Sr–Cu": 3.57, "Sr–Sr": 3.92}, "lowest_mixture_of_other_formulas": [{"formula": "SrCu2As2", "space_group": "P4/nmm", "share_of_atoms": 0.417, "formation_energy_eV_per_atom": -0.609, "structure_is_by_analogy": true}, {"formula": "SrAs3", "space_group": "C2/m", "share_of_atoms": 0.333, "formation_energy_eV_per_atom": -0.731, "structure_is_from": "the Materials Project"}, {"formula": "SrCuAs", "space_group": "P6_3/mmc", "share_of_atoms": 0.25, "formation_energy_eV_per_atom": -0.944, "structure_is_from": "the Materials Project"}], "energy_above_that_mixture_meV_per_atom": 67}, "structure": {"cell": {"a": 3.925, "c": 22.487}, "sites": [["Sr", "4e", 0, 0, 0.1174], ["Cu", "4d", 0, 0.5, 0.25], ["As", "4c", 0, 0.5, 0], ["As", "4e", 0, 0, 0.3151]], "relaxed_in": "r²SCAN", "before_relaxation": {"source": "a calculated one from the Alexandria database", "space_group": "Fmmm", "cell": {"a": 5.563, "b": 5.647, "c": 22.492}, "sites": [["Sr", "8i", 0, 0, 0.1178], ["Cu", "8f", 0.25, 0.25, 0.25], ["As", "8e", 0.25, 0.25, 0], ["As", "8i", 0, 0, 0.3159]]}}, "notes_on_the_results": {"notes": ["The crystal's relaxation began in space group Fmmm with 8 atoms in the primitive cell, and ended within 0.03 Å of the higher symmetry of space group I4/mmm.", "Through its 8 As, Sr shares faces with 5 Sr, edges with 4 Cu, and corners with 8 Sr and 8 Cu. Through its 4 As, Cu shares edges with 4 Sr and 4 Cu, and corners with 8 Sr and 4 Cu (Cu–As–Cu 107°).", "Another structure of this formula, one from Alexandria in space group Cmcm, lies 41 meV per atom below the crystal. That structure has a formation energy of −0.707 eV per atom and 21.2 Å³ per atom, and is listed with 8 atoms in its primitive cell. On its own mesh of k-points, that structure's gap is zero in r²SCAN.", "No lower state came from starting with parallel or opposed spins."]}, "run_times": {"relaxation_and_ground_state": ["The learned potential PET-MAD, first guess at the structure, which DFT may not use (8 atoms): 13 s on 4 vCPUs (AMD EPYC).", "r²SCAN single point, 8 runs: from 11 s (8 atoms, 243 k-points, light settings) to 45 s (16 atoms, 100 k-points, spin-polarised, light settings) on 4 vCPUs (Intel Xeon), summing to 2.9 min.", "r²SCAN single point, 2 runs (16 atoms, 100 k-points, spin-polarised, light settings): 16 to 17 s each on 16 vCPUs (Intel Xeon).", "r²SCAN relaxation, 2 runs (8 atoms): 12 s (675 k-points, 4 steps) and 14 s (256 k-points, 6 steps) on 16 vCPUs (Intel Xeon).", "r²SCAN single point with band energies (8 atoms, 256 k-points, bands at 119 k-points): 29 s on 4 vCPUs (Intel Xeon).", "Together these used 30 vCPU-minutes."]}}